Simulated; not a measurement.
{"formula": "CsMnP2S7", "space_group": "C2", "property": "relaxed structure and formation energy", "method": {"name": "r²SCAN+rVV10", "program": "dft"}, "notes": ["The hull is built from a list of measured and predicted phases of these elements, in the same method. Most of those were relaxed by a learned potential and then loosely by DFT, which in a few left the potential's cell as it was.", "In our tests the cohesive energies of 22 transition metals missed by 0.4 eV per atom on average, and a compound carries its elements' errors in proportion.", "A label such as S1 counts that element's sites, in the structure's order.", "Our list of phases has no other structure of this formula, so none was compared.", "r²SCAN+rVV10 can give a metal moments that are too large, or that the real one lacks, and can choose the wrong order."], "caution": "Some of these results are doubtful; see the notes after them.", "structure": {"cell": {"a": 8.637, "b": 9.65, "c": 6.642, "beta": 97.4}, "sites": [["Cs", "2a", 0, 0, 0], ["Mn", "2b", 0, 0.406, 0.5], ["P", "4c", 0.1978, 0.7578, 0.5751], ["S", "2b", 0, 0.8919, 0.5], ["S", "4c", 0.1366, 0.592, 0.7271], ["S", "4c", 0.1569, 0.3812, 0.2355], ["S", "4c", 0.1926, 0.2352, 0.6723]], "relaxed_in": "r²SCAN+rVV10", "before_relaxation": {"source": "a guess, made by putting other elements into another crystal's structure, and relaxing or resizing it with learned potentials", "space_group": "C2", "cell": {"a": 8.686, "b": 9.721, "c": 7.115, "beta": 96.64}, "sites": [["Cs", "2a", 0, 0, 0], ["Mn", "2b", 0, 0.4014, 0.5], ["P", "4c", 0.1971, 0.757, 0.5679], ["S", "2b", 0, 0.8883, 0.5], ["S", "4c", 0.1406, 0.5912, 0.7084], ["S", "4c", 0.1612, 0.3821, 0.2585], ["S", "4c", 0.1915, 0.2369, 0.6629]]}}, "values": {"formation_energy_eV_per_atom": -0.697, "energy_above_hull_meV_per_atom": 0, "cohesive_energy_eV_per_atom": 3.68, "band_gap_eV": 0.0, "states_at_fermi_level_per_eV_per_atom": 0.1, "unenhanced_sommerfeld_coefficient_mJ_per_K2_per_mol_of_atoms": 0.25, "density_g_per_cm3": 2.87, "volume_Å3_per_atom": 24.95, "magnetic_order": "ferromagnetic", "kind_of_order_is_decided_in_this_method": false, "net_moment_μB_per_formula_unit": 4.0, "dimensions_of_bonding": 3, "is_polar": true, "nearest_neighbours_Å": {"P–S": 2.0, "Mn–S": 2.37, "Cs–S": 3.48}, "neighbours": {"Cs": "12 S at 3.48 to 4.15 Å [2 more S at 4.55 Å]", "Mn": "6 S (2 at 2.37, 2 at 2.51 and 2 at 2.54 Å) [MnS₆ octahedron, angles 82 to 104°]", "P": "4 S at 2.00 to 2.15 Å", "S1": "2 P at 2.15 Å (106° apart) and 2 Cs at 3.48 Å", "S2": "1 P at 2.00 Å, 1 Mn at 2.54 Å (P–S–Mn 114°) and 1 Cs at 3.53 Å", "S3": "1 P at 2.04 Å, 1 Mn at 2.37 Å (P–S–Mn 88°) and 2 Cs at 3.71 and 4.15 Å", "S4": "1 P at 2.01 Å, 1 Mn at 2.51 Å (P–S–Mn 85°) and 2 Cs at 3.69 and 4.10 Å"}, "shortest_distances_of_other_pairs_Å": {"Cs–P": 4.19}, "lowest_mixture_of_other_formulas": [{"formula": "CsMnP2S8", "space_group": "Cc", "share_of_atoms": 0.545, "formation_energy_eV_per_atom": -0.641, "structure_is_by_analogy": true}, {"formula": "Cs2P2S6", "space_group": "Immm", "share_of_atoms": 0.227, "formation_energy_eV_per_atom": -0.851, "structure_is_from": "the Materials Project"}, {"formula": "MnPS3", "space_group": "C2/m", "share_of_atoms": 0.227, "formation_energy_eV_per_atom": -0.671, "structure_is_from": "the Materials Project"}], "energy_above_that_mixture_meV_per_atom": -1}, "notes_on_the_results": {"notes": ["DFT reaches this structure both by itself and after a learned potential has taken the relaxation's first steps. No distortion of lower symmetry was looked for, except any that an order of spins or orbitals brings, so the crystal may be unstable against one.", "The states at the Fermi level are averaged over about 0.1 eV. Its bands overlap so little that this average may be what gives it most of them, so they and the Sommerfeld coefficient are only rough.", "Through its 6 S, Mn shares edges with 2 P, and corners with 2 P. Through its 4 S, P shares an edge with 1 Mn, and corners with 1 Mn and 1 P (P–S–P 106°). That count leaves out Cs.", "The formation energy is relative to bcc Cs, antiferromagnetic δ-Mn (lower in r²SCAN+rVV10 than its usual form), black P (measured enthalpies usually start from red P or else from white P, which lies higher) and orthorhombic S₈.", "The magnetic order is undecided, since the lowest states are too close to rank with confidence.", "It has no gap, as the valence and conduction bands overlap, by at least 0.16 eV.", "Its bands, in r²SCAN+rVV10, touch or overlap only slightly, and that functional can close a real gap."], "on_the_method": {"known_error": "On compounds with a large volume per atom in our tests, it missed measured formation enthalpies by 0.06 eV per atom and volumes by 1.7% on average. Its competing phases and elements may have used any of our builds. Put on one zero, their energies agreed within 0.13 meV per atom in nine of ten, but about one magnetic run in fifty ended in another state."}}, "run_times": {"relaxation_and_ground_state": ["The learned potential PET-OMat, first guess at the structure, which DFT may not use (11 atoms): 10 s on 4 vCPUs (AMD EPYC).", "r²SCAN+rVV10 single point, 2 runs (11 atoms, 32 k-points, spin-polarised): 30 to 31 s each on 4 vCPUs (Intel Xeon).", "r²SCAN+rVV10 single point, 16 runs (spin-polarised): from 9 s (11 atoms, 128 k-points, light settings) to 98 s (44 atoms, 96 k-points) on 16 vCPUs, summing to 8.2 min.", "r²SCAN+rVV10 relaxation, 8 runs (spin-polarised): from 7 s (11 atoms, 60 k-points, 2 steps) to 2.6 min (44 atoms, 48 k-points, 8 steps) on 16 vCPUs, summing to 4.9 min.", "r²SCAN+rVV10 single point with band energies, 4 runs (11 atoms, 384 k-points, spin-polarised): from 15 s (bands at 10 k-points) to 41 s (bands at 24 k-points) on 16 vCPUs, summing to 2.1 min.", "Together these used 4.1 vCPU-hours."]}}